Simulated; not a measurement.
{"formula": "Gd2MgCoO6", "space_group": "R-3", "property": "magnetic ground state among collinear orders", "method": {"name": "r²SCAN+U (U = 2.3 eV on Co)", "program": "dft", "known_error": "On oxides and halides with a U in our tests, it told rightly whether a magnet has a net moment or is an antiferromagnet in 158 of 184, missed measured ordered moments by 0.3 μB on average, and gave an order to 10 of 11 that really have none. Its competing phases and elements may have used any of our builds. Put on one zero, their energies agreed within 0.13 meV per atom in nine of ten, but about one magnetic run in fifty ended in another state."}, "notes": ["The moments are spins alone, and a site's is that within a sphere whose radius is about 0.4 of its atom's shortest bond.", "In our tests on oxides, the gap in r²SCAN with a U missed measured ones by 0.5 eV on average, and was about as often too wide as too narrow."], "caution": "Some of these results are doubtful; see the notes after them.", "values": {"magnetic_order": "antiferromagnetic", "kind_of_order_is_decided_in_this_method": true, "net_moment_μB_per_formula_unit": 0.0, "site_moments_μB": {"Gd": [6.86, -6.86], "Co": [0.97, -0.97]}, "list_of_orders": [{"order": "the ground state's order (spins opposed in all of the Co–Co pairs at 5.28 Å, all of the Gd–Gd pairs at 3.73 Å and all of the Co–Gd pairs at 3.14 Å)", "energy_meV_per_magnetic_atom": -2.0}, {"order": "spins opposed in 2/3 of the Co–Co pairs at 5.28 Å, 2/3 of the Gd–Gd pairs at 3.73 Å and all of the Co–Gd pairs at 3.14 Å", "energy_meV_per_magnetic_atom": -1.5}, {"order": "spins opposed in none of the Co–Co pairs at 5.28 Å, all of the Gd–Gd pairs at 3.73 Å and half of the Co–Gd pairs at 3.14 Å", "energy_meV_per_magnetic_atom": -1.4}, {"order": "parallel spins", "energy_meV_per_magnetic_atom": 0}, {"order": "Co opposed to Gd (spins opposed in none of the Co–Co pairs at 5.28 Å, none of the Gd–Gd pairs at 3.73 Å and all of the Co–Gd pairs at 3.14 Å)", "energy_meV_per_magnetic_atom": 0.2}]}, "structure": {"cell": {"a": 5.427, "c": 12.736}, "sites": [["Gd", "6c", 0, 0, 0.2543], ["Mg", "3a", 0, 0, 0], ["Co", "3b", 0, 0, 0.5], ["O", "18f", 0.0183, 0.4289, 0.2492]], "relaxed_in": "r²SCAN+U (U = 2.3 eV on Co)", "starting_structure": "a calculated one from the Alexandria database"}, "ground_state": {"method": "r²SCAN+U", "program": "dft", "energy_above_hull_meV_per_atom": 29}, "notes_on_the_results": {"notes": ["By their coarse meshes of k-points, the list's energies can be several meV off.", "Co spins are opposed in all of the Co–Co pairs at 5.28 Å and in none at 5.43 Å. Gd spins are opposed in all of the Gd–Gd pairs at 3.72 Å and in none at 3.85 Å. The spins form (001) layers 1.1 to 2.0 Å apart, three up and three down.", "This is the lowest state found from 14 collinear starts. The list's distances and energies, per Gd or Co atom, are from rougher runs with fewer k-points, on the structure relaxed from parallel spins. With the two compared states relaxed and with the full k-points, this state lies 0.6 meV per Gd or Co atom below parallel spins. The list leaves out further states, from −1.0 up.", "The electrons with a U may settle in several states, and this is the lowest that a search found in this cell. A run that starts from free atoms' orbitals, with high parallel spins, ends instead in a metal. That lies 101 meV per atom above the lowest state that a search of the orbitals finds, with both on a starting guess that a learned potential had relaxed and DFT hadn't."]}}